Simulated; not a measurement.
{"material": "amorphous Hf₅₉Si₄₁ oxynitride with 33% N", "family": "amorphous high-κ oxides", "design": {"base": "Hf", "second": "Si", "second_percent": 41, "third": null, "third_percent": 0, "fourth": null, "fourth_percent": 0, "nitrogen": 33}, "nominal_atomic_percent": {"Hf": 21.72, "N": 20.85, "O": 42.34, "Si": 15.09}, "method": "One cell of this glass, which learned potentials quenched from the melt and DFT then relaxed. One cell's values scatter about the glass's. Springs kept the hot anions from pairing. So fast a quench leaves more disorder than a real glass has, and the composition may really crystallise or unmix. VASP then calculated the cells in r²SCAN+rVV10 at one k-point, without spin. A cell counts as relaxed if no force is over 0.15 eV/Å. A learned potential proposes how the ions follow a strain or a field, and directions in which it slides are pinned. That can leave one cell's modulus a fifth too high. The moduli are Voigt's averages, an upper bound. Neighbours are counted within 1.32 times the cation's usual distance to its three nearest anions, and their means are over the cations. The mean bond length averages each kind of bond's median. The formation energy is from the elements' crystals and molecules, whose runs had their own cutoff and k-meshes, with no correction. The electrons' responses are plain r²SCAN's. The spectrum is of independent electrons on a finer mesh, with the empty bands raised by HSE06's shift. Tauc's line is fitted where α is 30,000 to 200,000 per cm, and no gap is given where it ends well below the cells' lowest transitions. The index is at 633 nm, from ε∞ in a finite field, with that spectrum's dispersion.", "check_against_measurements": {"summary": "Against measurements on dense films and bulk glasses of oxides and oxynitrides, this method's mean error, and its root-mean-square error in a change, were: density 1% low and 5% (45 cases); Young's modulus 18% low and 21% (29 cases); index 1% high and 3% (34 cases); dielectric constant κ 3% low and 37% (76 cases); Tauc gap 13% low and 23% (31 cases, and 1 with no value). Over amorphous materials of all sorts, they were 1% high and 2% for 50 bond lengths, and 1% high and 13% for 53 coordination numbers. No formation energy or thermal conductivity was compared.", "properties": {"density": {"bar": "met", "least_change_taken_as_resolved": "12%"}, "Young's modulus": {"bar": "missed, with an error in a change of 21% (23% among films), against a bar of 11% and 64% for predicting no change", "least_change_taken_as_resolved": "26%"}, "refractive index": {"bar": "missed, with an error in a change of 4.1% among films, against a bar of 3.5% and 19% for predicting no change", "least_change_taken_as_resolved": "7%"}, "dielectric constant κ": {"bar": "missed, with an error in a change of 37% (45% among films), against a bar of 15% and 90% for predicting no change", "least_change_taken_as_resolved": "57%"}, "Tauc gap": {"bar": "missed, with an error in a change of 23%, against a bar of 9% and 39% for predicting no change", "least_change_taken_as_resolved": "26%"}, "mean bond length": {"bar": "missed, with an error in a change of 2.7% among films, against a bar of 2% and 22% for predicting no change", "least_change_taken_as_resolved": "4%"}, "mean coordination number": {"bar": "missed, with an error in a change of 13% (15% among films), against a bar of 10% and 69% for predicting no change", "least_change_taken_as_resolved": "17%"}}}, "atoms_in_the_cell": {"Hf": 21, "N": 20, "O": 42, "Si": 15}, "density_g_per_cm3": 7.05, "youngs_modulus_gpa": 147.018, "mean_coordination": 5.222, "mean_bond_length_angstrom": 2.006, "formation_energy_ev_per_atom": -2.731, "bulk_modulus_gpa": 118.029, "shear_modulus_gpa": 56.878, "failures": [], "structure_from_the_learned_potential": {"cubic_cell_side_angstrom": 10.661, "positions_angstrom": {"Hf": [[4.105, 3.787, 2.666], [4.489, 4.962, 10.502], [7.853, 10.499, 9.409], [9.515, 0.043, 6.067], [5.055, 6.903, 2.853], [10.098, 4.81, 3.116], [2.668, 0.353, 6.632], [6.896, 5.039, 5.017], [2.715, 1.828, 10.028], [9.409, 3.331, 6.138], [7.283, 3.951, 8.924], [6.018, 2.011, 0.634], [7.107, 9.634, 2.425], [4.633, 8.632, 8.891], [7.303, 2.079, 3.661], [9.357, 1.168, 1.334], [7.527, 6.093, 0.614], [1.714, 6.455, 8.049], [0.184, 9.244, 10.038], [1.738, 6.146, 0.845], [4.321, 3.111, 6.303]], "N": [[8.839, 8.672, 9.597], [0.47, 4.13, 5.032], [2.236, 2.832, 3.076], [9.673, 0.75, 9.856], [0.935, 7.995, 0.904], [3.781, 5.767, 1.682], [8.434, 5.927, 9.338], [10.495, 5.345, 7.349], [3.73, 10.328, 4.915], [6.495, 4.416, 0.217], [1.485, 6.808, 5.816], [9.595, 6.282, 4.643], [7.169, 0.095, 0.744], [2.589, 9.84, 2.213], [3.816, 1.944, 8.267], [6.559, 2.021, 9.139], [5.286, 1.155, 6.498], [9.364, 3.513, 9.184], [6.969, 7.188, 4.569], [3.847, 3.224, 0.497]], "O": [[2.945, 6.115, 9.796], [2.472, 2.307, 5.799], [8.415, 3.896, 4.186], [6.392, 0.196, 4.151], [5.775, 10.294, 8.758], [7.643, 7.451, 7.234], [3.345, 9.725, 7.893], [9.944, 1.789, 7.298], [5.76, 5.086, 3.297], [4.248, 0.637, 0.436], [0.554, 5.673, 9.745], [3.92, 7.145, 7.65], [8.237, 10.369, 7.422], [6.428, 7.464, 1.572], [7.773, 2.489, 1.676], [5.924, 9.193, 6.137], [1.184, 2.293, 8.832], [7.75, 4.239, 6.833], [8.635, 8.868, 5.276], [8.733, 1.672, 5.192], [8.659, 8.334, 2.71], [1.014, 8.178, 8.611], [3.965, 8.678, 0.072], [10.558, 10.193, 1.576], [6.366, 7.541, 9.459], [8.869, 5.639, 1.885], [5.993, 3.141, 5.002], [1.038, 1.887, 0.721], [1.265, 6.142, 3.113], [0.808, 10.479, 6.298], [5.074, 9.08, 2.888], [8.488, 0.397, 3.008], [3.421, 4.245, 4.674], [5.407, 4.971, 8.558], [5.258, 5.377, 6.103], [2.034, 10.442, 10.265], [5.427, 2.279, 2.593], [0.814, 8.62, 3.716], [10.222, 2.663, 2.618], [3.133, 4.704, 7.37], [3.263, 7.774, 3.889], [0.755, 4.439, 1.434]], "Si": [[5.364, 10.572, 5.395], [3.253, 10.011, 0.635], [5.353, 1.167, 8.207], [0.983, 9.141, 2.156], [1.045, 2.888, 1.928], [3.596, 9.427, 3.519], [1.677, 7.289, 4.219], [0.164, 5.77, 5.751], [8.649, 7.572, 4.111], [7.183, 8.236, 5.919], [9.915, 5.115, 8.944], [10.257, 2.063, 8.92], [1.993, 3.403, 4.651], [7.903, 7.486, 8.848], [4.439, 5.649, 7.435]]}}, "structure_relaxed_by_dft": {"cubic_cell_side_angstrom": 10.645, "positions_angstrom": {"Hf": [[4.117, 3.789, 2.674], [4.48, 4.958, 10.481], [7.827, 10.459, 9.397], [9.501, 0.039, 6.052], [5.044, 6.916, 2.843], [10.078, 4.78, 3.1], [2.668, 0.381, 6.651], [6.902, 5.048, 4.997], [2.71, 1.815, 10.018], [9.379, 3.323, 6.129], [7.274, 3.937, 8.905], [6.01, 1.998, 0.637], [7.099, 9.614, 2.422], [4.622, 8.619, 8.888], [7.298, 2.066, 3.647], [9.359, 1.178, 1.321], [7.521, 6.109, 0.606], [1.712, 6.449, 8.035], [0.183, 9.235, 10.041], [1.735, 6.139, 0.844], [4.33, 3.144, 6.294]], "N": [[8.822, 8.641, 9.609], [0.466, 4.122, 5.029], [2.236, 2.823, 3.072], [9.659, 0.723, 9.83], [0.935, 7.984, 0.914], [3.783, 5.753, 1.679], [8.439, 5.907, 9.322], [10.481, 5.325, 7.344], [3.716, 10.31, 4.926], [6.485, 4.419, 0.215], [1.474, 6.8, 5.806], [9.546, 6.249, 4.657], [7.147, 0.104, 0.746], [2.572, 9.841, 2.222], [3.822, 1.956, 8.271], [6.568, 2.01, 9.123], [5.26, 1.163, 6.488], [9.365, 3.49, 9.193], [6.952, 7.208, 4.541], [3.836, 3.217, 0.509]], "O": [[2.956, 6.133, 9.776], [2.492, 2.312, 5.786], [8.401, 3.868, 4.181], [6.39, 0.185, 4.151], [5.763, 10.283, 8.752], [7.653, 7.424, 7.204], [3.34, 9.725, 7.909], [9.899, 1.775, 7.28], [5.761, 5.092, 3.286], [4.242, 0.64, 0.439], [0.577, 5.642, 9.738], [3.911, 7.155, 7.623], [8.214, 10.316, 7.403], [6.43, 7.486, 1.572], [7.772, 2.494, 1.667], [5.912, 9.184, 6.152], [1.194, 2.225, 8.772], [7.725, 4.234, 6.827], [8.636, 8.861, 5.258], [8.687, 1.66, 5.203], [8.677, 8.316, 2.689], [1.004, 8.166, 8.612], [3.968, 8.659, 0.092], [10.538, 10.178, 1.561], [6.36, 7.522, 9.427], [8.829, 5.619, 1.904], [5.977, 3.151, 4.987], [1.0, 1.895, 0.693], [1.251, 6.14, 3.096], [0.81, 10.485, 6.299], [5.06, 9.087, 2.876], [8.49, 0.396, 2.997], [3.414, 4.259, 4.663], [5.403, 4.949, 8.518], [5.252, 5.384, 6.074], [2.028, 10.423, 10.264], [5.428, 2.268, 2.586], [0.807, 8.616, 3.727], [10.213, 2.649, 2.634], [3.127, 4.713, 7.358], [3.259, 7.761, 3.874], [0.757, 4.424, 1.434]], "Si": [[5.35, 10.558, 5.392], [3.249, 9.995, 0.65], [5.351, 1.173, 8.196], [0.97, 9.132, 2.166], [1.048, 2.874, 1.923], [3.586, 9.426, 3.523], [1.673, 7.277, 4.214], [0.154, 5.759, 5.749], [8.644, 7.561, 4.094], [7.179, 8.241, 5.908], [9.915, 5.087, 8.939], [10.244, 2.039, 8.897], [1.989, 3.402, 4.643], [7.907, 7.461, 8.822], [4.439, 5.664, 7.408]]}}, "run_times": ["melt and quench on the learned potential PET-MAD-S 1.6 (with VASP's single points, to correct its pressure), 6 runs (98 to 103 atoms): 6,558 to 11,355 s each on 4 vCPUs (AMD EPYC).", "r²SCAN+rVV10 relaxation in VASP, 6 runs (98 to 103 atoms): 319 to 749 s each on 16 vCPUs (AMD EPYC, Intel Xeon).", "r²SCAN response to a field in VASP, 4 runs (98 to 103 atoms): 1,096 to 2,413 s each on 16 vCPUs (AMD EPYC, Intel Xeon).", "r²SCAN+rVV10 force constants in VASP, 4 runs (98 to 103 atoms): 512 to 912 s each on 16 vCPUs (AMD EPYC, Intel Xeon).", "r²SCAN+rVV10 elastic constants in VASP, 6 runs (98 to 103 atoms): 798 to 2,750 s each on 16 vCPUs (AMD EPYC, Intel Xeon).", "HSE06 levels in VASP, 4 runs (98 to 103 atoms): 145 to 248 s each on 16 vCPUs (AMD EPYC, Intel Xeon).", "r²SCAN optical spectrum in VASP, 4 runs (98 to 103 atoms): 385 to 716 s each on 16 vCPUs (AMD EPYC, Intel Xeon)."]}